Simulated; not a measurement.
{"formula": "TlGaZrCl6", "space_group": "P-31c", "property": "relaxed structure and formation energy", "method": {"name": "r²SCAN+rVV10", "program": "our DFT code"}, "notes": ["A learned potential took the relaxation's first steps, and DFT finished it. No distortion of lower symmetry was looked for, except any that an order of spins or orbitals brings, so the crystal may be unstable against one.", "The values with spin–orbit coupling rest on a further run, with no atom moved. All the others leave it out. In our tests on six compounds, our DFT code and VASP differed by 0.01 eV per atom on average in the coupling's effect on the formation energy.", "The hull is built from a list of measured and predicted phases of these elements, in the same method. Most of those were relaxed by a learned potential and then loosely by DFT, which in a few left the potential's cell as it was.", "In our tests the cohesive energies of 22 transition metals missed by 0.4 eV per atom on average, and a compound carries its elements' errors in proportion.", "Without spin–orbit coupling, which lowers free atoms of Tl, Pb, Bi and Po, the cohesive energy is too high.", "Our list of phases has no other structure of this formula, so none was compared.", "The gap of a halide in r²SCAN+rVV10 is typically 25 to 35% too narrow, by our tests."], "structure": {"cell": {"a": 7.255, "c": 12.076}, "sites": [["Tl", "2b", 0, 0, 0], ["Ga", "2c", "1/3", "2/3", 0.25], ["Zr", "2d", "2/3", "1/3", 0.25], ["Cl", "12i", 0.0469, 0.3944, 0.6322]], "relaxed_in": "r²SCAN+rVV10", "before_relaxation": {"source": "a calculated one from the Alexandria database", "space_group": "P-31c", "cell": {"a": 7.32, "c": 13.03}, "sites": [["Tl", "2b", 0, 0, 0], ["Ga", "2c", "1/3", "2/3", 0.25], ["Zr", "2d", "2/3", "1/3", 0.25], ["Cl", "12i", 0.0489, 0.3928, 0.6398]]}}, "values": {"formation_energy_eV_per_atom": -1.653, "energy_above_hull_meV_per_atom": 69, "cohesive_energy_eV_per_atom": 3.79, "band_gap_eV": 2.74, "gap_is_direct": false, "least_direct_gap_eV": 2.82, "density_g_per_cm3": 3.49, "volume_Å3_per_atom": 30.58, "magnetic_order": "none", "formation_energy_with_spin_orbit_eV_per_atom": -1.631, "band_gap_with_spin_orbit_eV": 2.71, "least_direct_gap_with_spin_orbit_eV": 2.77, "dimensions_of_bonding": 3, "is_polar": false, "nearest_neighbours_Å": {"Zr–Cl": 2.48, "Ga–Cl": 2.93, "Tl–Cl": 3.14}, "neighbours": {"Tl": "6 Cl at 3.14 Å [TlCl₆ octahedron, angles 84 to 96°]", "Ga": "6 Cl at 2.93 Å [GaCl₆ octahedron, angles 71 to 98°]", "Zr": "6 Cl at 2.48 Å [ZrCl₆ octahedron]", "Cl": "1 Zr at 2.48 Å, 1 Ga at 2.93 Å and 1 Tl at 3.14 Å"}, "lowest_mixture_of_other_formulas": [{"formula": "Tl2ZrCl6", "space_group": "P2_1/c", "share_of_atoms": 0.5, "formation_energy_eV_per_atom": -1.823, "structure_is_from": "Alexandria"}, {"formula": "ZrCl4", "space_group": "P2/c", "share_of_atoms": 0.278, "formation_energy_eV_per_atom": -2.161, "structure_is_from": "the Materials Project"}, {"formula": "GaCl2", "space_group": "C2/m", "share_of_atoms": 0.167, "formation_energy_eV_per_atom": -1.258, "structure_is_by_analogy": true}, {"formula": "Ga", "share_of_atoms": 0.056}], "energy_above_that_mixture_meV_per_atom": 69}, "notes_on_the_results": {"notes": ["Through its 6 Cl, Tl shares corners with 6 Ga and 6 Zr. Through its 6 Cl, Ga shares edges with 3 Zr, and corners with 6 Tl. Through its 6 Cl, Zr shares edges with 3 Ga, and corners with 6 Tl.", "The formation energy is relative to hcp Tl, α-Ga, ω-Zr (lower in r²SCAN+rVV10 than its usual form) and Cl₂ molecules.", "The GaCl₂ in the mixture lies 30 meV per atom below a measured form, which is in space group Pnna (COD 2107309).", "No moments survive from a start with parallel spins.", "The band gap is indirect, from Γ to a point near k = (0.67, −0.33, 0.17). The least direct gap lies at Γ. Here k is in the reciprocal axes of the conventional cell."], "on_the_method": {"known_error": "On compounds with a large volume per atom in our tests, it missed measured formation enthalpies by 0.06 eV per atom and volumes by 1.7% on average. Its competing phases and elements may have used any of our builds. Put on one zero, their energies agreed within 0.13 meV per atom in nine of ten, but about one magnetic run in fifty ended in another state."}}, "run_times": {"relaxation_and_ground_state": ["The learned potential PET-MAD, first guess at the structure, which DFT may not use (18 atoms): 12 s on 4 vCPUs (AMD EPYC).", "Our DFT code, r²SCAN+rVV10 single point (18 atoms, 32 k-points, spin-polarised): 5 s on 16 vCPUs (AMD EPYC).", "Our DFT code, r²SCAN+rVV10 single point (18 atoms, 18 k-points): 13 s on 4 vCPUs (Intel Xeon).", "Our DFT code, r²SCAN+rVV10 relaxation, 3 runs (18 atoms): from 4 s (75 k-points, 2 steps) to 14 s (32 k-points, 6 steps) on 16 vCPUs, summing to 26 s.", "Our DFT code, r²SCAN+rVV10 single point with band energies, 2 runs (18 atoms, 32 k-points): 9 s (bands at 25 k-points) and 11 s (bands at 28 k-points) on 16 vCPUs (Intel Xeon).", "Our DFT code, r²SCAN+rVV10+SOC single point with band energies (18 atoms, 18 k-points, bands at 9 k-points): 17 s on 16 vCPUs (Intel Xeon).", "Together these used 20 vCPU-minutes."]}}